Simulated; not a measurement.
{"formula": "KTe6", "space_group": "C2/c", "property": "electric field gradients and quadrupole couplings", "method": {"name": "r²SCAN+rVV10", "program": "dft", "known_error": "In our tests on 74 crystals, 83 quadrupole couplings of various elements lay typically 10% from the measured ones, and within 25% four times in five, though small ones can be far off."}, "notes": ["The gradients are for atoms at rest. Vzz is the tensor's principal value of largest size. A coupling is the size of eQVzz/h, for the isotope's tabulated quadrupole moment Q (Stone, IAEA, INDC(NDS)-0833, 2021). A site's number counts its element's sites in the structure's order.", "Spin–orbit coupling is left out, which can move the gradients at and beside Te. In our tests it moved some heavy elements' by next to nothing, and Bi's in Bi₂Se₃ by over half."], "caution": "Some of these results are doubtful; see the notes after them.", "values": {"sites": {"K": {"Vzz_1e21_V_per_m2": -0.88, "asymmetry": 0.49, "Vzz_axis": "at 38° to its shortest bond (to Te)", "isotope": "39K", "quadrupole_coupling_size_MHz": 1.29, "highest_NQR_line_MHz": 0.668}, "Te1": {"Vzz_1e21_V_per_m2": -81.4, "asymmetry": 0.44}, "Te2": {"Vzz_1e21_V_per_m2": -69.0, "asymmetry": 0.5}, "Te3": {"Vzz_1e21_V_per_m2": -57.5, "asymmetry": 0.13}}}, "structure": {"cell": {"a": 11.289, "b": 7.364, "c": 12.462, "beta": 110.44}, "sites": [["K", "4e", 0, 0.1288, 0.25], ["Te", "8f", 0.0749, 0.1995, 0.5584], ["Te", "8f", 0.1875, 0.4522, 0.0948], ["Te", "8f", 0.2079, 0.4837, 0.8497]], "relaxed_in": "r²SCAN+rVV10", "starting_structure": "a guess, made by putting other elements into another crystal's structure, and relaxing or resizing it with learned potentials"}, "ground_state": {"method": "r²SCAN+rVV10", "program": "dft", "energy_above_hull_meV_per_atom": 7, "magnetic_order": "none"}, "notes_on_the_results": {"notes": ["At Te1, Te2 and Te3, a coarser mesh of k-points may change the gradient by up to a quarter, or by 0.04 × 10²¹ V/m² where it is small."]}, "run_times": {"this_property": ["r²SCAN+rVV10 single point with electric field gradients, 2 runs (14 atoms): 25 s (192 k-points) and 49 s (480 k-points) on 16 vCPUs (Intel Xeon)."]}}